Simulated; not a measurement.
{"formula": "Sc4FePd", "space_group": "C2/c", "property": "orbital make-up of the electronic states", "method": {"name": "r²SCAN, with Löwdin's projections of the states", "program": "our DFT code", "known_error": "In our tests on 61 crystals, our DFT code and VASP agreed within 0.05 eV on a centre and 1 point on a share nine times in ten, but another choice of orbitals often changes a share by 10 to 60% of itself, and typically moves a centre by 0.1 eV, or by 0.3 for an early metal's d and 0.7 for a metal's p."}, "notes": ["Our DFT code projects the states on free atoms' orbitals, made orthogonal by Löwdin's method, and our own script averages over energy, so counts and shares are approximate.", "A shell's centre is the mean energy of the middle 80% of its filled states, over all its element's atoms, and its marks are the means around their 10% and 90% points. Its count includes its share of the bonds, so a formally empty shell has one too.", "Energies are from the Fermi level, and states are counted down to −12 eV, or −17 for Sc 3d. A shell may have gaps between its marks, so its centre is a mean and needn't be a level. Weight in a distant band can pull a mark far out, and the centre too.", "Densities of states are of both spins, and are converged to about 5%, except beside narrow peaks and in dips. Those at the Fermi level are averaged over about 0.1 eV, so beside a steep edge they take in its tail.", "The rest of the states lies in shells that aren't named, such as most elements' outer s, or in no orbital, as between the atoms. Most metals' empty p shells aren't projected on, so their neighbours' counts and shares take in part of that weight.", "The d shell of Sc is wide enough to take in part of the neighbours' states, so its weight in the filled states and at the Fermi level can be too high.", "The remaining notes are on the crystal's structure and ground state.", "r²SCAN puts the magnetic metals Cr, Fe and Co too low in energy beside many of their compounds, so one that has been made can seem unstable, most of all where that element is among its competing phases.", "r²SCAN can give a metal moments that are too large, or that the real one lacks, and can choose the wrong order."], "values": {"filled_shells": {"Sc 3d": {"electrons_per_atom": 1.8, "centre_eV": -1.51, "lower_mark_eV": -3.6, "upper_mark_eV": -0.2}, "Fe 3d": {"electrons_per_atom": 7.0, "centre_eV": -1.89, "lower_mark_eV": -2.7, "upper_mark_eV": -0.6}, "Pd 4d": {"electrons_per_atom": 9.3, "centre_eV": -3.67, "lower_mark_eV": -4.0, "upper_mark_eV": -3.0}}, "states_at_the_fermi_level_per_eV_per_atom": 0.7, "mean_states_per_eV_per_atom_in_ranges_from_the_fermi_level": {"−1.5 to 0 eV": 0.88, "−0.3 to 0 eV": 0.85, "0 to 0.3 eV": 0.63, "0 to 1.5 eV": 1.19}, "shares_at_the_fermi_level_percent": {"Sc 3d": 63, "Fe 3d": 14, "Pd 4d": 3, "the rest": 21}, "states_at_the_fermi_level_per_eV_per_atom_of_its_element": {"Sc 3d": 0.66, "Fe 3d": 0.57, "Pd 4d": 0.12}}, "structure": {"cell": {"a": 8.246, "b": 12.089, "c": 5.68, "beta": 120.36}, "sites": [["Sc", "8f", 0.1202, 0.1736, 0.093], ["Sc", "8f", 0.2076, 0.4344, 0.2957], ["Fe", "4e", 0, 0.9997, 0.25], ["Pd", "4e", 0, 0.6373, 0.25]], "relaxed_in": "r²SCAN", "starting_structure": "a calculated one from the Alexandria database"}, "ground_state": {"method": "r²SCAN", "program": "our DFT code", "energy_above_hull_meV_per_atom": 97, "magnetic_order": "antiferromagnetic"}, "notes_on_the_results": {"notes": ["Within 1.5 eV of the Fermi level the density of states, per eV and atom and averaged over about 0.1 eV, is highest (1.47) at +1.40 eV. Within 1.5 eV of the Fermi level it is lowest (0.60) at +0.15 eV."]}, "run_times": {"this_property": ["Our DFT code, r²SCAN single point with density of states, 2 runs (24 atoms, 105 k-points, 648-point k-mesh for the density of states, spin-polarised): 7.7 to 7.8 min each on 16 vCPUs (AMD EPYC)."]}}